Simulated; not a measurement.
{"formula": "Ba2AlZrS5", "space_group": "Cmc2_1", "property": "band gap", "method": {"name": "HSE06, without phonons or spin–orbit coupling", "program": "dft", "known_error": "In our tests HSE06 left no gap in two magnets that are measured to have one of about 1 eV or more."}, "notes": ["The calculation keeps the crystal's symmetry, so it could miss a gap that needs orbitals or charges to order, or atoms to pair."], "caution": "The crystal's structure or ground state is in some doubt; see the notes after the results.", "structure": {"cell": {"a": 3.906, "b": 17.693, "c": 12.892}, "sites": [["Ba", "4a", 0, 0.1208, 0], ["Ba", "4a", 0, 0.1354, 0.3693], ["Al", "4a", 0, 0.4409, 0.2558], ["Zr", "4a", 0, 0.2065, 0.6623], ["S", "4a", 0, 0.0477, 0.6589], ["S", "4a", 0, 0.2965, 0.0305], ["S", "4a", 0, 0.3158, 0.3052], ["S", "4a", 0, 0.3459, 0.6813], ["S", "4a", 0, 0.5007, 0.4046]], "relaxed_in": "r²SCAN+rVV10", "starting_structure": "a calculated one from the Alexandria database"}, "values": {"band_gap_eV": 0.0, "sizes_of_the_largest_moments_within_atomic_spheres_μB": {"Zr": 0.17}}, "ground_state": {"method": "r²SCAN+rVV10", "program": "dft", "energy_above_hull_meV_per_atom": 73, "band_gap_eV": 0.0, "magnetic_order": "ferromagnetic", "kind_of_order_is_decided_in_this_method": false}, "notes_on_the_results": {"notes": ["It isn't counted as a half-metal in HSE06: the majority spin has a gap of 0.07 eV, but the Fermi level lies at or beyond its lower edge.", "The remaining notes are on the crystal's structure and ground state.", "The magnetic order is undecided, since the lowest states are too close to rank with confidence. DFT often gives a metal weak moments that the real one lacks, so this one's may not be real."]}, "run_times": {"this_property": ["HSE06 single point with band energies (18 atoms, 60 k-points, bands at 4 k-points, spin-polarised): 16 min on 32 vCPUs (AMD EPYC)."]}}